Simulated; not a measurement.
{"formula": "CsOH·3H2O", "space_group": "P2_1/c", "property": "surface energy and band edges", "of": {"face": "(1 0 0)", "terminations": ["2 H, with 2 O at 0.50 Å beneath it as cut", "2 H, with OH at 0.31 Å beneath it as cut"]}, "method": {"name": "r²SCAN+rVV10 on a slab, with HSE06 for the band edges that are marked so", "program": "dft", "known_error": "In our tests on ten faces, ionisation energies were on average 0.4 eV off in HSE06 and 0.8 in r²SCAN, and up to 1.1 and 1.7 too low (MgO), and seven faces' affinities 0.3 and 0.4 eV off on average, and up to 0.9 and 1.2; the surface energy is untested."}, "notes": ["The band edges are the crystal's own, and leave out the face's states in the gap, which either side may hold.", "Layers, chains or molecules can stay where the learned potential left them, with forces under the limit, so the outer atoms' moves are unsure.", "The slab's two sides differ, so its energy and stress are their means, and any pair of numbers is in the order of the terminations.", "The slab is bare and stoichiometric. A learned potential (PET-OMat) chose its cut and starting positions, from which r²SCAN+rVV10 relaxed it, with its middle held. A reconstruction may have been missed.", "The remaining notes are on the crystal's structure and ground state.", "The gap in r²SCAN+rVV10 is typically 20 to 30% too narrow, by our tests."], "caution": "Some of these results are doubtful; see the notes after them.", "values": {"mean_surface_energy_J_per_m2": 0.33, "ionisation_energy_eV": [6.24, 5.83], "electron_affinity_eV": [0.91, 0.49], "ionisation_energy_hse06_eV": [7.04, 6.63], "electron_affinity_hse06_eV": [0.53, 0.12], "filled_surface_states_above_valence_top_eV": 0.22, "empty_surface_states_below_conduction_bottom_eV": 0.23, "mean_tensile_surface_stress_averaged_over_directions_N_per_m": 0.3, "outer_atoms_move_out_from_slab_middle_A": [{"H": {"least": -0.4, "greatest": 0.45}}, {"H": {"least": 0.15, "greatest": 1.32}}]}, "structure": {"cell": {"a": 8.597, "b": 5.923, "c": 12.125, "beta": 127.78}, "sites": [["Cs", "4e", 0.1822, 0.1578, 0.2428], ["O", "4e", 0.002, 0.7067, 0.0973], ["O", "4e", 0.2696, 0.6281, 0.4361], ["O", "4e", 0.3042, 0.5345, 0.111], ["O", "4e", 0.4957, 0.1831, 0.1369], ["H", "4e", 0.1129, 0.1207, 0.4807], ["H", "4e", 0.1152, 0.6448, 0.1048], ["H", "4e", 0.3013, 0.6491, 0.0518], ["H", "4e", 0.3419, 0.5129, 0.5102], ["H", "4e", 0.3532, 0.6577, 0.4073], ["H", "4e", 0.4294, 0.6295, 0.263], ["H", "4e", 0.4235, 0.1724, 0.6268]], "relaxed_in": "r²SCAN+rVV10", "starting_structure": "a measured one from the Crystallography Open Database", "slab": {"atoms": 144, "thickness_A": 20.4, "surface_cell": {"a": 5.92, "b": 12.12, "gamma": 90.0}}}, "ground_state": {"method": "r²SCAN+rVV10", "program": "dft", "energy_above_hull_meV_per_atom": 0, "magnetic_order": "none"}, "notes_on_the_results": {"notes": ["Relaxing moves H atoms by up to 2.3 Å, so the values are of a face that has rearranged, and may no longer end as it was cut.", "The lowest of the face's empty states lies only 0.72 eV under the lower of the two vacuum levels. If it's on that side, it may reach well outside the face.", "The cut breaks only long contacts and hydrogen bonds, 16.7 Cs–O (3.57 to 3.90 Å) and 11.1 H···O (1.53 to 1.72 Å) per nm², for the two new faces together.", "Another cut of this face gives 0.31 J/m², as the mean of its two sides.", "Another cut of this face gives 0.37 J/m².", "The remaining notes are on the crystal's structure and ground state.", "Its volume ends 6% smaller than in the measured structure from which it began. The calculation leaves out thermal and zero-point expansion."]}, "run_times": {"this_property": ["The learned potential PET-OMat, first guess at the structure, which DFT may not use (48 atoms): 25 s on 4 vCPUs (Intel Xeon).", "The learned potential PET-OMat, screening and relaxations of candidate slabs, 4 runs: from 6.4 min (at most 128 atoms, 1 face) to 23 min (at most 200 atoms, 8 faces) on 16 vCPUs (AMD EPYC), summing to 56 min.", "r²SCAN+rVV10 relaxation in a fixed cell, 14 runs (6 k-points, cell with vacuum): from 46 s (96 atoms, 13 steps) to 2.5 min (144 atoms, 9 steps) on 16 vCPUs, summing to 18 min.", "r²SCAN+rVV10 single point, 26 runs: from 11 s (96 atoms, 6 k-points, cell with vacuum) to 81 s (144 atoms, 8 k-points, cell with vacuum) on 16 vCPUs, summing to 15 min.", "r²SCAN+rVV10 single point with band energies, 9 runs: from 4 s (48 atoms, 18 k-points, bands at 1 k-point) to 3.0 min (144 atoms, 8 k-points, bands at 18 k-points, cell with vacuum) on 16 vCPUs, summing to 15 min.", "HSE06 single point with band energies (48 atoms, 12 k-points, bands at 2 k-points): 22 s on 16 vCPUs (AMD EPYC).", "HSE06 single point, 7 runs (96 atoms, cell with vacuum): from 41 s (3 k-points) to 4.2 min (6 k-points) on 16 vCPUs, summing to 15 min.", "Together these used 32 vCPU-hours.", "These runs were for 7 cuts of its faces together."]}}